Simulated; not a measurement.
{"formula": "C7H10I2N2OSe", "space_group": "P-1", "property": "Bader charges", "method": {"name": "r²SCAN+rVV10, with Bader's analysis of the density", "program": "our DFT code", "known_error": "In our tests on over 100 crystals, our DFT code's and VASP's mean charges of an element differed by 0.01 e in the median, and by about 0.3 e at most, in perchlorates, where our DFT code's match a calculation with all the electrons."}, "notes": ["Sites are numbered by element in the order of the structure's list, and are given only where an element's atoms differ by 0.05 e or more.", "A Bader charge is not an oxidation state: in a salt it's usually smaller, and in an alloy it also counts how the atoms share the space.", "Our own script averages the atoms' charges, and gives any maximum of the density on a bond between two like atoms of a non-metal or metalloid to those atoms.", "The values leave out spin–orbit coupling.", "The remaining notes are on the crystal's structure and ground state.", "In a crystal of molecules, the gap in r²SCAN+rVV10 was typically 35 to 45% narrower than by G₀W₀ in our tests.", "With spin–orbit coupling a gap in r²SCAN+rVV10 is usually too narrow, so it needn't be nearer the real one than the gap without."], "structure": {"cell": {"a": 6.562, "b": 7.585, "c": 12.918, "alpha": 76.83, "beta": 88.07, "gamma": 74.73}, "sites": [["C", "2i", 0.0105, 0.4768, 0.2506], ["C", "2i", 0.0032, 0.6907, 0.067], ["C", "2i", 0.045, 0.3082, 0.4324], ["C", "2i", 0.1334, 0.5466, 0.1586], ["C", "2i", 0.1462, 0.7638, 0.9822], ["C", "2i", 0.2017, 0.5021, 0.7499], ["C", "2i", 0.3013, 0.5742, 0.6561], ["H", "2i", 0.0976, 0.1927, 0.9032], ["H", "2i", 0.1035, 0.3709, 0.9678], ["H", "2i", 0.0539, 0.8627, 0.9146], ["H", "2i", 0.2307, 0.7263, 0.5012], ["H", "2i", 0.2262, 0.423, 0.1313], ["H", "2i", 0.2503, 0.6044, 0.1884], ["H", "2i", 0.2515, 0.6495, 0.9523], ["H", "2i", 0.2453, 0.8353, 0.0143], ["H", "2i", 0.3001, 0.4249, 0.8193], ["H", "2i", 0.2857, 0.3802, 0.3437], ["O", "2i", 0.4913, 0.558, 0.644], ["N", "2i", 0.1278, 0.3832, 0.3425], ["N", "2i", 0.1635, 0.6715, 0.5692], ["Se", "2i", 0.2206, 0.1835, 0.5526], ["I", "2i", 0.0932, 0.9153, 0.3154], ["I", "2i", 0.4468, 0.0107, 0.1898]], "relaxed_in": "r²SCAN+rVV10", "starting_structure": "a measured one from the Crystallography Open Database"}, "values": {"mean_charges_e": {"C": 0.41, "H": 0.13, "O": -1.26, "N": -1.34, "Se": 0.1, "I": -0.17}, "charges_of_unlike_sites_e": {"C1": 0.41, "C2": 0.04, "C3": 0.99, "C4": 0.01, "C5": -0.02, "C6": 0.04, "C7": 1.41, "H1": 0.02, "H2": -0.01, "H3": 0.02, "H4": 0.48, "H5": 0.06, "H6": 0.06, "H7": -0.01, "H8": 0.02, "H9": 0.11, "H10": 0.56, "N1": -1.37, "N2": -1.32, "I1": 0.02, "I2": -0.35}, "mean_basin_volumes_Å3": {"C": 8.6, "H": 6.0, "O": 20.0, "N": 13.1, "Se": 34.6, "I": 47.1}}, "ground_state": {"method": "r²SCAN+rVV10", "program": "our DFT code", "energy_above_hull_meV_per_atom": 202, "magnetic_order": "none"}, "notes_on_the_results": {"notes": ["The basins leave out 2% of the cell, where the density is under 0.001 electrons per bohr³."]}, "run_times": {"this_property": ["Our DFT code, r²SCAN+rVV10 single point with Bader charges (46 atoms, 80 k-points): 45 s on 16 vCPUs (AMD EPYC)."]}}